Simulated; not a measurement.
{"series": "Interstitials at the 90° Shockley partial (Sb core; double period) in GaSb", "what_changes": "the defect", "about": "These values are gathered from the members' own records, and the series may have further members that aren't given here. A pair of members is compared in the methods that have both. The methods disagree on it if two put it in opposite orders, each by more than any stated margin, and it's otherwise too close to tell if one is within that margin. Signs are counted likewise. A percentage is null where the mean size is within the margin. Agreement between methods doesn't show that they're right.", "quantities": [{"quantity": "the binding energy at the best place found, with the Fermi level at mid-gap unless a note says otherwise, in eV (positive for attraction)", "methods_and_checks": ["Plane-wave PAW DFT, on periodic arrays of dislocations 1 to 4 nm apart. r²SCAN relaxed the structures, and the other methods are single points. This kind of calculation missed its small check against measurements. In Si, r²SCAN binds neutral O 44% and neutral B 90% more strongly than measured, and neutral Au 53% more weakly, though measurements average over sites. A weaker check of sites, mostly against images of nitride alloys, passed with 9 of 10: in eight cases in GaN, AlN and diamond (four from one experiment) r²SCAN puts the solute on the observed side of the core, as its size alone would, and in GaN it picks the dislocation that gathers more Al, but not the one that gathers more Mg. Binding energies in other hosts, and the charge levels, are unchecked."], "members": [{"member": "H", "note": "Its charge is −1 at the core and +1 in the perfect crystal. In r²SCAN the clean cell would itself take up charge at that Fermi level, so the neutral line isn't the true reference there. Its record lists other doubts.", "r²SCAN": 0.99, "HSE06": 0.99, "dielectric-dependent r²SCAN hybrid": 1.03}, {"member": "Li", "note": "Its charge is −1 at the core and +1 in the perfect crystal. In r²SCAN the clean cell would itself take up charge at that Fermi level, so the neutral line isn't the true reference there. Its record lists other doubts."}, {"member": "Be", "note": "Its charge is −2 at the core and 0 in the perfect crystal. In r²SCAN the clean cell would itself take up charge at that Fermi level, so the neutral line isn't the true reference there. Its record lists other doubts.", "r²SCAN": 1.55, "HSE06": 1.49, "dielectric-dependent r²SCAN hybrid": 1.67}, {"member": "O", "note": "In r²SCAN the clean cell would itself take up charge at that Fermi level, so the neutral line isn't the true reference there. Its record lists other doubts.", "r²SCAN": 0.7, "HSE06": 0.72, "dielectric-dependent r²SCAN hybrid": 0.72}, {"member": "F", "note": "Its charge is −1 at the core and −1 in the perfect crystal. In r²SCAN the clean cell would itself take up charge at that Fermi level, so the neutral line isn't the true reference there. Its record lists other doubts.", "r²SCAN": 0.83, "HSE06": 0.87, "dielectric-dependent r²SCAN hybrid": 0.86}, {"member": "Ni", "note": "Its charge is −2 at the core and 0 in the perfect crystal. In r²SCAN the clean cell would itself take up charge at that Fermi level, so the neutral line isn't the true reference there. Its record lists other doubts."}, {"member": "Cu", "note": "Its charge is −3 at the core and +1 in the perfect crystal. In r²SCAN the clean cell would itself take up charge at that Fermi level, so the neutral line isn't the true reference there. Its record lists other doubts."}, {"member": "Zn", "note": "Its charge is −2 at the core and 0 in the perfect crystal. In r²SCAN the clean cell would itself take up charge at that Fermi level, so the neutral line isn't the true reference there. Its record lists other doubts.", "r²SCAN": 1.29, "HSE06": 1.19, "dielectric-dependent r²SCAN hybrid": 1.39}]}]}